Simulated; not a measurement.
{"material": "amorphous SiO₂/largely crystalline HfO₂ with an oxide layer of 50% Ca and 50% Pr", "family": "dipole layers between amorphous silica and largely crystalline hafnia", "design": {"dopant": "Pr", "codopant": "Ca", "share": 50}, "added_cations_1e14_per_cm2": {"Ca": 3.63, "Pr": 3.63}, "method": "Learned potentials made this structure. NEP89 quenched the two films, and PET-MAD relaxed them, and then, with every mass set to 25 u, melted the middle of the stack at 5000 K, held it at 3200 K for 4.5 ps, cooled it to 1400 K in 9 ps and then to 100 K, and relaxed it. r²SCAN in our DFT code at 500 eV (PAW, Γ point, dipole correction) then relaxed it for up to 12 steps, towards 0.12 eV/Å. Atoms tagged 0 stayed where the potentials put them, and those tagged 2 moved as one body. The undoped stacks' and crystalline oxides' values were calculated beforehand in our DFT code, with the same PAW files. A threshold shift is the vacuum step of a blank, which is the same stack with a layer of HfO₂, less this stack's. The learned potential is poor for open 4f shells, so it melted La in place of Pr, and only the DFT relaxation tells the two apart. There Pr is trivalent, with its 4f electrons held in the core, so their levels are left out of the gap.", "check_against_measurements": "This method missed its check: for six elements, differences between mean shifts were 0.32 V off, where 0.25 was allowed and predicting no change gives 0.44. That supports a large change's direction, and not its size. The other quantities are unchecked. No measured shift was compared for Ca. No measured shift was compared for Pr.", "limits": "There is no silicon channel, gate metal or fixed charge, and the layer was put at the interface by hand. The potentials have no explicit long-range electrostatics. PET-MAD's energies favour large dipoles more than r²SCAN's do, so it probably exaggerates differences between layers. The slab's free faces can set its gap. The melt's height is fixed by an assumed volume for each oxide, which the added thickness mostly repeats.", "note": "This is one small glass. Its step scatters from glass to glass by 0.6 to 1.2 V, depending on the layer, so only the mean of many is a prediction. A state's shares are as our DFT code divides it among the atoms, and another division would give other shares.", "caution": "Some of these results are doubtful; see the notes after them.", "zero_of_the_shifts": "The blank only adds HfO₂ to HfO₂, which should shift nothing, yet its vacuum step lies 0.26 ± 0.05 V from that of the stack with no layer, for an unknown cause. So the zero of these shifts is unsure by about that much, and those from the blank were mostly more negative than the measured ones.", "threshold_shift_of_all_cells_V": {"mean": -0.807, "standard_error": 0.086, "cells": 125, "mean_from_the_stack_with_no_layer": -0.549}, "r2SCAN": {"vacuum_step_hafnia_less_silica_eV": 0.332, "slab_gap_eV": 3.669, "highest_filled_state_shares": {"O": 0.95, "Si": 0.0, "Hf": 0.04, "Pr": 0.0, "Ca": 0.0}, "lowest_empty_state_shares": {"O": 0.66, "Si": 0.32, "Hf": 0.0, "Pr": 0.0, "Ca": 0.01}, "threshold_shift_V": -2.123, "largest_force_left_eV_per_angstrom": 0.071, "dopants": {"Ca": {"effective_coordination_number": 4.68, "oxygen_bond_angstrom": 2.318, "share_of_its_oxygens_on_Si": 0.69, "share_of_its_oxygens_on_Hf": 0.44}, "Pr": {"effective_coordination_number": 5.56, "oxygen_bond_angstrom": 2.435, "share_of_its_oxygens_on_Si": 0.29, "share_of_its_oxygens_on_Hf": 0.76}}, "Si_O_Si_bridges": 42, "oxygens_on_one_Si": 13, "O_O_bonds": 0}, "structure_from_the_learned_potentials": {"cell_angstrom": [10.5, 10.5, 29.0], "elements": "O O Si O Si O Si O O O O Si O Si O O Si O O O O O O Si O O O O Si O O O Si Si Si O O Si O O Si O Si O O Si Si O O Si O Si Si O Si Si O O O O O O O O O O O Si O O Si Si Hf O O Hf O Hf Hf O O O O O O Hf O Hf O O O O O Hf Hf O Hf Hf O O Hf Hf O O Hf Hf Hf O O Hf O Hf O O O O O O Hf Hf O O O Hf O Hf O O O O O O O O O O O O Hf O O O Hf Hf O O Pr Pr Ca O Ca O O Pr O O O O O Ca Ca Pr", "tags": "111000110001001010101111110011110111101001001100010100001011100110110101222222112212222211212222122111211211212111222212121211211121111121121121111111111111111111", "positions_angstrom": [[7.633, 2.966, 10.333], [3.574, 5.636, 9.847], [0.44, 5.328, 12.074], [10.055, 2.446, 8.999], [4.059, 4.326, 6.049], [10.076, 6.903, 7.841], [3.32, 6.513, 11.176], [8.722, 2.283, 12.661], [9.13, 8.247, 5.962], [6.52, 6.773, 7.804], [8.006, 0.011, 5.894], [4.486, 9.193, 10.771], [5.602, 4.932, 5.983], [1.937, 6.441, 5.741], [0.649, 7.322, 9.761], [5.473, 0.71, 6.632], [6.138, 5.603, 12.255], [7.048, 4.171, 8.036], [9.801, 6.387, 11.498], [9.766, 10.467, 7.747], [8.886, 0.684, 10.347], [5.649, 8.344, 9.964], [3.97, 0.109, 10.107], [3.247, 1.447, 9.53], [6.577, 5.307, 10.644], [0.186, 5.004, 13.598], [3.003, 5.303, 5.203], [2.064, 6.485, 7.366], [9.907, 1.589, 16.214], [7.078, 6.696, 12.966], [1.616, 4.065, 9.064], [4.542, 6.209, 12.196], [3.913, 1.186, 6.476], [9.532, 6.676, 9.862], [7.514, 4.401, 9.639], [4.99, 9.543, 12.26], [1.985, 5.942, 11.944], [9.46, 9.825, 6.257], [8.95, 5.205, 9.44], [7.665, 1.368, 8.089], [1.809, 9.397, 5.999], [8.251, 7.732, 9.686], [6.841, 5.403, 6.98], [6.835, 9.361, 8.008], [7.978, 7.769, 18.329], [0.776, 2.985, 9.905], [6.793, 7.977, 8.863], [0.389, 10.054, 5.473], [3.007, 0.001, 5.766], [6.03, 0.086, 12.983], [3.948, 2.685, 5.757], [3.225, 4.277, 9.064], [1.074, 7.456, 8.202], [0.328, 6.162, 5.436], [9.141, 1.09, 8.763], [9.542, 6.713, 6.314], [1.93, 9.916, 14.222], [3.537, 4.511, 7.53], [5.358, 1.062, 14.088], [5.927, 4.311, 13.18], [0.404, 3.821, 11.283], [3.166, 1.264, 7.921], [1.465, 8.93, 7.561], [3.943, 2.94, 9.707], [3.263, 8.104, 10.84], [2.218, 7.992, 5.236], [10.236, 0.509, 14.97], [8.015, 1.743, 11.346], [8.254, 5.712, 6.201], [1.757, 1.686, 10.201], [6.946, 0.243, 7.138], [0.557, 9.563, 14.969], [9.856, 8.708, 23.36], [2.852, 2.21, 21.791], [8.101, 4.614, 23.786], [8.105, 0.8, 22.271], [9.851, 2.213, 21.788], [4.603, 0.8, 22.274], [4.596, 9.849, 18.393], [7.885, 3.343, 19.291], [2.853, 7.458, 21.774], [1.104, 9.852, 23.792], [8.144, 0.87, 20.134], [8.107, 9.857, 23.792], [9.855, 4.931, 21.972], [6.355, 8.709, 23.364], [6.353, 10.185, 21.982], [1.106, 6.046, 22.254], [10.128, 3.657, 18.297], [10.092, 6.271, 17.952], [4.601, 9.856, 23.797], [4.906, 5.602, 15.819], [9.859, 7.459, 21.772], [2.855, 3.464, 23.372], [6.354, 3.467, 23.367], [8.102, 2.171, 23.743], [3.051, 2.268, 19.619], [9.853, 3.465, 23.37], [9.856, 10.185, 21.976], [10.159, 8.349, 14.36], [6.604, 0.662, 15.823], [6.293, 7.161, 19.542], [4.606, 2.169, 23.748], [4.976, 7.791, 17.978], [8.029, 9.827, 18.454], [1.104, 0.799, 22.27], [1.395, 3.719, 17.021], [1.781, 5.463, 16.228], [1.104, 7.41, 23.73], [9.839, 7.339, 19.609], [1.105, 4.608, 23.788], [5.101, 4.07, 17.103], [0.883, 9.233, 16.556], [4.643, 0.899, 20.172], [6.354, 4.932, 21.966], [8.107, 7.416, 23.725], [6.35, 2.211, 21.787], [2.856, 4.929, 21.974], [1.204, 10.314, 18.202], [8.105, 6.049, 22.252], [2.262, 3.918, 18.866], [4.606, 4.613, 23.788], [6.462, 0.846, 18.046], [2.854, 8.707, 23.362], [4.835, 10.135, 16.421], [8.496, 5.036, 18.085], [1.1, 2.166, 23.745], [6.3, 9.239, 19.504], [2.688, 9.019, 18.781], [3.343, 3.314, 16.404], [6.356, 7.462, 21.773], [7.613, 9.556, 16.545], [1.021, 6.418, 20.169], [8.291, 1.754, 15.811], [1.069, 1.279, 19.927], [9.516, 0.949, 17.858], [4.608, 7.415, 23.725], [3.098, 0.91, 18.15], [6.372, 2.051, 19.655], [2.854, 10.183, 21.978], [10.066, 9.272, 19.14], [4.637, 6.198, 20.157], [4.605, 6.048, 22.253], [9.665, 2.196, 19.557], [1.086, 1.501, 16.863], [4.86, 3.23, 19.021], [6.512, 7.25, 16.151], [2.823, 6.615, 18.827], [7.692, 3.638, 14.527], [10.325, 3.139, 15.67], [8.517, 8.327, 12.814], [7.102, 9.814, 13.923], [6.443, 5.509, 18.073], [3.176, 1.034, 15.237], [2.518, 2.765, 13.822], [6.04, 2.785, 16.075], [6.69, 0.867, 11.715], [8.224, 5.411, 16.113], [8.186, 6.116, 20.108], [10.35, 6.371, 15.549], [0.316, 2.542, 13.465], [3.414, 4.708, 14.201]]}, "structure_after_r2SCAN": {"cell_angstrom": [10.5, 10.5, 29.0], "elements": "O O Si O Si O Si O O O O Si O Si O O Si O O O O O O Si O O O O Si O O O Si Si Si O O Si O O Si O Si O O Si Si O O Si O Si Si O Si Si O O O O O O O O O O O Si O O Si Si Hf O O Hf O Hf Hf O O O O O O Hf O Hf O O O O O Hf Hf O Hf Hf O O Hf Hf O O Hf Hf Hf O O Hf O Hf O O O O O O Hf Hf O O O Hf O Hf O O O O O O O O O O O O Hf O O O Hf Hf O O Pr Pr Ca O Ca O O Pr O O O O O Ca Ca Pr", "tags": "111000110001001010101111110011110111101001001100010100001011100110110101222222112212222211212222122111211211212111222212121211211121111121121121111111111111111111", "positions_angstrom": [[7.677, 2.925, 10.28], [3.658, 5.553, 9.84], [0.46, 5.17, 12.053], [10.055, 2.446, 8.999], [4.059, 4.326, 6.049], [10.076, 6.903, 7.841], [3.343, 6.378, 11.195], [8.693, 2.069, 12.577], [9.13, 8.247, 5.962], [6.52, 6.773, 7.804], [8.006, 0.011, 5.894], [4.417, 9.083, 10.717], [5.602, 4.932, 5.983], [1.937, 6.441, 5.741], [0.637, 7.307, 9.758], [5.473, 0.71, 6.632], [6.105, 5.352, 12.285], [7.048, 4.171, 8.036], [9.809, 6.226, 11.471], [9.766, 10.467, 7.747], [8.889, 0.606, 10.295], [5.604, 8.283, 9.909], [3.901, -0.011, 10.041], [3.243, 1.38, 9.533], [6.636, 5.258, 10.676], [0.316, 4.687, 13.539], [3.003, 5.303, 5.203], [2.064, 6.485, 7.366], [10.078, 0.89, 15.863], [7.0, 6.369, 13.17], [1.657, 4.013, 9.047], [4.54, 6.019, 12.227], [3.913, 1.186, 6.476], [9.542, 6.626, 9.855], [7.542, 4.372, 9.628], [4.944, 9.443, 12.182], [1.987, 5.77, 11.856], [9.46, 9.825, 6.257], [8.959, 5.179, 9.368], [7.665, 1.368, 8.089], [1.809, 9.397, 5.999], [8.24, 7.688, 9.71], [6.841, 5.403, 6.98], [6.835, 9.361, 8.008], [8.16, 6.961, 17.931], [0.805, 2.931, 9.865], [6.793, 7.977, 8.863], [0.389, 10.054, 5.473], [3.007, 0.001, 5.766], [6.091, -0.049, 12.754], [3.948, 2.685, 5.757], [3.265, 4.212, 9.065], [1.074, 7.456, 8.202], [0.328, 6.162, 5.436], [9.141, 1.09, 8.763], [9.542, 6.713, 6.314], [2.138, 9.248, 13.872], [3.537, 4.511, 7.53], [5.506, 0.835, 13.965], [5.881, 3.949, 13.006], [0.373, 3.71, 11.218], [3.166, 1.264, 7.921], [1.465, 8.93, 7.561], [3.956, 2.866, 9.719], [3.246, 7.958, 10.828], [2.218, 7.992, 5.236], [10.406, -0.124, 14.563], [7.971, 1.642, 11.242], [8.254, 5.712, 6.201], [1.744, 1.612, 10.166], [6.946, 0.243, 7.138], [0.736, 8.93, 14.562], [10.029, 7.826, 22.968], [3.025, 1.329, 21.399], [8.274, 3.733, 23.394], [8.277, -0.081, 21.879], [10.023, 1.331, 21.396], [4.776, -0.081, 21.882], [4.758, 9.07, 17.981], [8.049, 2.504, 18.945], [3.025, 6.577, 21.382], [1.277, 8.971, 23.4], [8.313, 0.01, 19.741], [8.28, 8.975, 23.4], [10.027, 4.05, 21.58], [6.527, 7.828, 22.972], [6.525, 9.304, 21.59], [1.278, 5.165, 21.862], [10.309, 2.852, 18.017], [10.263, 5.418, 17.638], [4.773, 8.975, 23.405], [4.976, 4.904, 15.632], [10.032, 6.577, 21.38], [3.027, 2.582, 22.98], [6.526, 2.586, 22.975], [8.274, 1.289, 23.351], [3.211, 1.432, 19.255], [10.025, 2.584, 22.978], [10.028, 9.304, 21.584], [10.316, 7.744, 13.96], [6.756, 0.019, 15.558], [6.452, 6.366, 19.176], [4.778, 1.287, 23.356], [5.115, 7.033, 17.617], [8.21, 9.001, 18.039], [1.277, -0.082, 21.878], [1.518, 3.04, 16.731], [1.968, 4.836, 16.034], [1.276, 6.529, 23.338], [10.025, 6.526, 19.261], [1.277, 3.727, 23.396], [5.166, 3.384, 16.932], [0.978, 8.492, 16.141], [4.801, 0.029, 19.766], [6.527, 4.051, 21.574], [8.279, 6.535, 23.333], [6.522, 1.33, 21.395], [3.028, 4.048, 21.582], [1.356, 9.543, 17.806], [8.277, 5.168, 21.86], [2.473, 3.122, 18.524], [4.778, 3.732, 23.396], [6.636, 0.013, 17.693], [3.026, 7.826, 22.97], [4.976, 9.454, 16.013], [8.641, 4.218, 17.767], [1.272, 1.284, 23.352], [6.495, 8.426, 19.104], [2.823, 8.239, 18.357], [3.459, 2.627, 16.055], [6.529, 6.58, 21.381], [7.743, 8.785, 16.104], [1.196, 5.597, 19.792], [8.456, 1.078, 15.528], [1.239, 0.437, 19.538], [9.708, 0.149, 17.47], [4.78, 6.534, 23.333], [3.265, 0.134, 17.73], [6.544, 1.222, 19.292], [3.026, 9.302, 21.586], [10.249, 8.447, 18.725], [4.804, 5.362, 19.75], [4.777, 5.166, 21.861], [9.827, 1.353, 19.202], [1.256, 0.787, 16.494], [5.014, 2.417, 18.775], [6.694, 6.466, 15.837], [2.998, 5.878, 18.44], [7.658, 3.046, 14.392], [10.471, 2.476, 15.392], [8.521, 7.954, 12.758], [7.241, 9.626, 13.516], [6.607, 4.729, 17.77], [3.291, 0.434, 14.932], [2.563, 2.196, 13.511], [6.272, 2.157, 16.061], [6.584, 0.822, 11.473], [8.386, 4.743, 15.811], [8.364, 5.292, 19.713], [10.521, 5.938, 15.437], [0.389, 2.164, 13.201], [3.452, 4.169, 14.043]]}, "notes_on_the_results": {"known_limit": "Where our DFT code holds a lanthanide's 4f shell in the core, it uses pslibrary's PAW files with an added f projector. That projector was set by agreement with VASP, so a repeat in VASP isn't wholly independent. "}, "run_times": ["melt and quench of 2 cells with the learned potential PET-MAD, 64 runs (162 atoms): 2,072 to 5,404 s each on 4 vCPUs (AMD EPYC, Intel Xeon).", "r²SCAN relaxation in our DFT code, 126 runs (162 atoms): 146 to 1,388 s each on 16 vCPUs (AMD EPYC, Intel Xeon).", "HSE06 single point in our DFT code, 4 runs (162 atoms): 453 to 1,267 s each on 16 vCPUs (AMD EPYC, Intel Xeon)."]}